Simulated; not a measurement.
{"formula": "Nd6N3S4Br", "space_group": "Pnma", "property": "relaxed structure and formation energy", "method": {"name": "r²SCAN", "program": "our DFT code", "known_error": "On compounds of trivalent lanthanides with 4f in the core in our tests, it missed measured volumes by 1.5% and five formation enthalpies by 0.1 eV per atom on average. Its competing phases and elements may have used any of our builds. Put on one zero, their energies agreed within 0.13 meV per atom in nine of ten, but about one magnetic run in fifty ended in another state."}, "notes": ["A learned potential took the relaxation's first steps, and DFT finished it. No distortion of lower symmetry was looked for, except any that an order of spins or orbitals brings, so the crystal may be unstable against one.", "The hull is built from a list of measured and predicted phases of these elements, in the same method. Most of those were relaxed by a learned potential and then loosely by DFT, which in a few left the potential's cell as it was.", "A label such as Nd1 counts that element's sites, in the structure's order.", "Our list of phases has no other structure of this formula, so none was compared.", "Nd is calculated as trivalent, with its 4f electrons held in the core, so their moment and levels are left out. Its PAW file is pslibrary's, regenerated with an added f projector that was set by agreement with VASP.", "Holding 4f in the core leaves false steps in formation energy from one lanthanide to the next. The energy above the hull mostly cancels these steps. A frozen 4f shell overstates the lanthanides' contraction. In our r²SCAN tests against measured cells, insulators' volumes were typically 2% too large with Pr or Nd and 1 to 2% too small with Dy to Tm, against 0.5% too large with Y, La or Lu.", "The gap in r²SCAN is typically 20 to 30% too narrow, by our tests."], "structure": {"cell": {"a": 11.513, "b": 4.023, "c": 27.334}, "sites": [["Nd", "4c", 0.0578, 0.25, 0.0781], ["Nd", "4c", 0.0616, 0.25, 0.8073], ["Nd", "4c", 0.0991, 0.25, 0.5354], ["Nd", "4c", 0.1247, 0.25, 0.2833], ["Nd", "4c", 0.2562, 0.25, 0.6709], ["Nd", "4c", 0.2519, 0.25, 0.9359], ["N", "4c", 0.3872, 0.25, 0.7377], ["N", "4c", 0.4015, 0.25, 0.986], ["N", "4c", 0.4389, 0.25, 0.6253], ["S", "4c", 0.2929, 0.25, 0.102], ["S", "4c", 0.3089, 0.25, 0.362], ["S", "4c", 0.3573, 0.25, 0.4941], ["S", "4c", 0.3641, 0.25, 0.2353], ["Br", "4c", 0.4614, 0.25, 0.8627]], "relaxed_in": "r²SCAN", "before_relaxation": {"source": "a measured one from the Crystallography Open Database", "space_group": "Pnma", "cell": {"a": 11.386, "b": 4.009, "c": 27.113}, "sites": [["Nd", "4c", 0.0577, 0.25, 0.0768], ["Nd", "4c", 0.0618, 0.25, 0.8075], ["Nd", "4c", 0.1, 0.25, 0.5362], ["Nd", "4c", 0.1225, 0.25, 0.2838], ["Nd", "4c", 0.2536, 0.25, 0.6719], ["Nd", "4c", 0.2553, 0.25, 0.935], ["N", "4c", 0.3871, 0.25, 0.7367], ["N", "4c", 0.4017, 0.25, 0.9863], ["N", "4c", 0.4415, 0.25, 0.6236], ["S", "4c", 0.293, 0.25, 0.1018], ["S", "4c", 0.3081, 0.25, 0.3622], ["S", "4c", 0.3553, 0.25, 0.4947], ["S", "4c", 0.3638, 0.25, 0.2354], ["Br", "4c", 0.4636, 0.25, 0.8623]]}}, "values": {"formation_energy_eV_per_atom": -2.114, "energy_above_hull_meV_per_atom": 0, "band_gap_eV": 1.55, "gap_is_direct": false, "least_direct_gap_eV": 1.85, "density_g_per_cm3": 5.85, "volume_Å3_per_atom": 22.61, "magnetic_order_without_4f_moments": "none", "dimensions_of_bonding": 3, "is_polar": false, "nearest_neighbours_Å": {"Nd–N": 2.2, "Nd–S": 2.79, "Nd–Br": 3.12}, "neighbours": {"Nd1": "2 N at 2.39 Å (115° apart) and 5 S at 2.79 to 3.30 Å", "Nd2": "2 N at 2.32 and 2.35 Å (84° apart) and 4 S (2 at 2.92 and 2 at 2.94 Å) [NdN₂S₄ trigonal prism]", "Nd3": "3 N (1 at 2.35 and 2 at 2.42 Å), 3 S (2 at 2.98 and 1 at 3.18 Å) and 1 Br at 3.21 Å", "Nd4": "2 N at 2.37 Å (116° apart), 3 S (1 at 3.02, 1 at 3.04 and 1 at 3.05 Å) and 2 Br at 3.12 Å", "Nd5": "2 N at 2.37 and 2.44 Å (81° apart), 4 S (2 at 2.81 and 2 at 3.01 Å) and 1 Br at 3.52 Å", "Nd6": "1 N at 2.20 Å, 4 S (2 at 2.85 and 2 at 2.93 Å) and 1 Br at 3.14 Å [NdNS₄Br trigonal prism]", "N1 and N2": "4 Nd at 2.20 to 2.42 Å", "N3": "4 Nd (1 at 2.32, 2 at 2.39 and 1 at 2.44 Å)", "S1": "5 Nd (1 at 2.79, 2 at 2.81 and 2 at 2.98 Å)", "S2 and S4": "6 Nd at 2.92 to 3.30 Å", "S3": "6 Nd at 2.85 to 3.21 Å", "Br": "5 Nd at 3.12 to 3.52 Å"}, "shortest_distances_of_other_pairs_Å": {"Nd–Nd": 3.57}, "lowest_mixture_of_other_formulas": [{"formula": "Nd4N2S3", "space_group": "C2/m", "share_of_atoms": 0.857, "formation_energy_eV_per_atom": -2.105, "structure_is_by_analogy": true}, {"formula": "Nd2NBr3", "space_group": "P-1", "share_of_atoms": 0.143, "formation_energy_eV_per_atom": -2.097, "structure_is_by_analogy": true}], "energy_above_that_mixture_meV_per_atom": -11}, "measured": ["Measured at an unlisted temperature: a = 11.386 Å, b = 4.009 Å and c = 27.113 Å (Zeitschrift für Naturforschung B 57, 1079, 2002; COD 7222494). The relaxed volume is 2.3% larger. In the measured cell, the relaxed fractional coordinates put every atom within 0.06 Å of its measured place.", "Measured: volume 22.10 Å³/atom (diffraction)."], "notes_on_the_results": {"notes": ["Through its 1 to 3 N, 3 to 5 S and 0 to 2 Br, each Nd shares a face with 0 to 1 Nd, edges with 9 to 13 Nd, and corners with 4 to 5 Nd.", "The formation energy is relative to double hcp Nd, N₂ molecules, orthorhombic S₈ and solid Br₂.", "The relaxed crystal is itself among the listed phases, one from the Materials Project, and the Materials Project or the COD lists a sample in its space group.", "No moments survive from a start with parallel spins.", "The band gap is indirect, from the zone-boundary point k = (0, 0.5, 0.5) to Γ. The least direct gap lies at Γ. Here k is in the reciprocal axes of the conventional cell."]}, "run_times": {"relaxation_and_ground_state": ["The learned potential PET-OMat, first guess at the structure, which DFT may not use (56 atoms): 10 s on 4 vCPUs (Intel Xeon).", "Our DFT code, r²SCAN single point, 2 runs (56 atoms): 14 s (10 k-points, spin-polarised) and 54 s (36 k-points) on 16 vCPUs (AMD EPYC).", "Our DFT code, r²SCAN relaxation (56 atoms, 10 k-points, 6 steps): 50 s on 16 vCPUs (Intel Xeon).", "Our DFT code, r²SCAN single point with band energies, 2 runs (56 atoms, 10 k-points): 20 s (bands at 16 k-points) and 82 s (bands at 30 k-points) on 16 vCPUs (Intel Xeon).", "Together these used 59 vCPU-minutes."]}}